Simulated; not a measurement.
{"series": "S in place of Si at the interfaces of CoSi (B20)", "what_changes": "the other material or the faces that meet", "about": "These values are gathered from the members' own records, and the series may have further members that aren't given here. A pair of members is compared in the methods that have both. The methods disagree on it if two put it in opposite orders, each by more than any stated margin, and it's otherwise too close to tell if one is within that margin. Signs are counted likewise. A percentage is null where the mean size is within the margin. Agreement between methods doesn't show that they're right.", "quantities": [{"quantity": "segregation energy, in eV: the guest's lowest form at the interface less its lowest in the bulk, so negative where it's bound", "methods_and_checks": [{"for": ["coincidence interface of B20 CoSi(001) with two sheets of graphene"], "about": "r²SCAN+rVV10 relaxations, from a learned potential's search, with the other methods as single points on those structures, scaled to their own lattices. They're at 0 K, with one guest in a small periodic cell. A guest is kept to its named sort of site, in the bulk too, though it may prefer another. In our tests on 6 cases at interfaces, twice the area moved the lowest segregation energy by 0.04 eV on average (8% of the mean size, and at most 0.11 eV), and the change in the work of separation by 0.07 eV on average (8% of the mean size, and at most 0.18 eV). Harder searches on other potentials found a form over 0.05 eV lower, in the bulk or at the interface, in none of 20 random cases, and on the faces in 4 of 20. None of those tests had a compound wire or SiO2. Too few measurements could be compared to pass or fail our segregation energies at interfaces. Against the only one, a loosely measured enthalpy at Al's interface with Al₂O₃, r²SCAN bound the guest too weakly, by 57% of the measured size."}, {"for": ["coincidence interface of B20 CoSi(001) with Ru(0001)", "coincidence interface of B20 CoSi(001) with bcc Ta(110)", "coincidence interface of B20 CoSi(001) with Ta-terminated WC-type TaN(0001)", "coincidence interface of B20 CoSi(001) with O-terminated α-quartz SiO2(0001)"], "about": "r²SCAN relaxations, from a learned potential's search, with the other methods as single points on those structures, scaled to their own lattices. They're at 0 K, with one guest in a small periodic cell. A guest is kept to its named sort of site, in the bulk too, though it may prefer another. In our tests on 6 cases at interfaces, twice the area moved the lowest segregation energy by 0.04 eV on average (8% of the mean size, and at most 0.11 eV), and the change in the work of separation by 0.07 eV on average (8% of the mean size, and at most 0.18 eV). Harder searches on other potentials found a form over 0.05 eV lower, in the bulk or at the interface, in none of 20 random cases, and on the faces in 4 of 20. None of those tests had a compound wire or SiO2. Too few measurements could be compared to pass or fail our segregation energies at interfaces. Against the only one, a loosely measured enthalpy at Al's interface with Al₂O₃, r²SCAN bound the guest too weakly, by 57% of the measured size."}], "members": [{"member": "coincidence interface of B20 CoSi(001) with two sheets of graphene", "note": "r²SCAN gives CoSi moments here that are probably that functional's error, and which have moved its values at such interfaces by up to about 30%. So the other methods are the better guide. In r²SCAN+rVV10, at the interface, the final single point has forces of up to 0.42 eV/Å, so the form may lie somewhat lower. In r²SCAN+rVV10, at the interface, the cell without the guest is magnetic, which may be an artefact.", "r²SCAN+rVV10": -2.37, "rev-vdW-DF2": -2.12, "RPBE+D4": -2.25}, {"member": "coincidence interface of B20 CoSi(001) with Ru(0001)", "note": "r²SCAN gives CoSi moments here that are probably that functional's error, and which have moved its values at such interfaces by up to about 30%. So the other methods are the better guide. In r²SCAN, at the interface, the cell without the guest is magnetic, which may be an artefact.", "r²SCAN": -1.2, "PBEsol": -1.09, "RPBE": -1.06}, {"member": "coincidence interface of B20 CoSi(001) with bcc Ta(110)", "note": "r²SCAN gives CoSi moments here that are probably that functional's error, and which have moved its values at such interfaces by up to about 30%. So the other methods are the better guide. In r²SCAN, at the interface, the cell without the guest is magnetic, which may be an artefact.", "r²SCAN": -1.8, "PBEsol": -1.43, "RPBE": -1.58}, {"member": "coincidence interface of B20 CoSi(001) with Ta-terminated WC-type TaN(0001)", "note": "r²SCAN gives CoSi moments here that are probably that functional's error, and which have moved its values at such interfaces by up to about 30%. So the other methods are the better guide. In r²SCAN, at the interface, the cell without the guest is magnetic, which may be an artefact.", "r²SCAN": -1.91, "PBEsol": -1.77, "RPBE": -1.68}, {"member": "coincidence interface of B20 CoSi(001) with O-terminated α-quartz SiO2(0001)", "note": "r²SCAN gives CoSi moments here that are probably that functional's error, and which have moved its values at such interfaces by up to about 30%. So the other methods are the better guide. In r²SCAN, PBEsol and RPBE, at the interface, the cell without the guest is magnetic, which may be an artefact. The clean interface already has Si on a site of the crystal's Co (0.2 Å from the plane) and Co on a site of the crystal's Si (1.7 Å from the plane). Sites here are named by their atoms in the clean cell. So a guest or vacancy in such an atom's place is really on the other sublattice, and its binding includes that antisite's removal, while the other element in its place restores the crystal's order.", "r²SCAN": -2.27, "PBEsol": -1.58, "RPBE": -1.83}], "agreement": {"margin": 0.05, "all methods": {"on_each_member's_sign": {"agree": 5, "disagree": 0}, "on_each_pair's_order": {"agree": 5, "disagree": 1}}, "PBEsol against r²SCAN": {"on_each_member's_sign": {"agree": 4, "disagree": 0}, "on_each_pair's_order": {"agree": 5, "disagree": 1}, "mean_difference": 0.327, "mean_absolute_difference_as_percent_of_the_mean_size": 18.2, "mean_absolute_difference_in_changes_between_members_as_percent_of_their_mean_size": 59.3}, "RPBE against r²SCAN": {"on_each_member's_sign": {"agree": 4, "disagree": 0}, "on_each_pair's_order": {"agree": 6, "disagree": 0}, "mean_difference": 0.257, "mean_absolute_difference_as_percent_of_the_mean_size": 14.3, "mean_absolute_difference_in_changes_between_members_as_percent_of_their_mean_size": 27.4}}}, {"quantity": "change in the ideal work of separation, in eV for each guest, when the interface is parted into two free faces, with the guest on the face of the wire", "methods_and_checks": [{"for": ["coincidence interface of B20 CoSi(001) with two sheets of graphene"], "about": "r²SCAN+rVV10 relaxations, from a learned potential's search, with the other methods as single points on those structures, scaled to their own lattices. They're at 0 K, with one guest in a small periodic cell. A guest is kept to its named sort of site, in the bulk too, though it may prefer another. In our tests on 6 cases at interfaces, twice the area moved the lowest segregation energy by 0.04 eV on average (8% of the mean size, and at most 0.11 eV), and the change in the work of separation by 0.07 eV on average (8% of the mean size, and at most 0.18 eV). Harder searches on other potentials found a form over 0.05 eV lower, in the bulk or at the interface, in none of 20 random cases, and on the faces in 4 of 20. None of those tests had a compound wire or SiO2. This sort missed its lab check, of the sign of a guest's effect on adhesion. With the guest in the lowest form that counted on either face, r²SCAN (in some cases r²SCAN+rVV10) had the right sign in 12 of 13 cases where it lowers a measured adhesion, and in 6 of 11 where it raises one (3 of 11 before we found values on oxides' faces unsound, and stopped counting them). With the guest kept on the wire's face those were 9 of 13 and 9 of 11. Most of the measurements are loose, and a bare face can be far more reactive than a real one."}, {"for": ["coincidence interface of B20 CoSi(001) with Ru(0001)", "coincidence interface of B20 CoSi(001) with bcc Ta(110)", "coincidence interface of B20 CoSi(001) with Ta-terminated WC-type TaN(0001)", "coincidence interface of B20 CoSi(001) with O-terminated α-quartz SiO2(0001)"], "about": "r²SCAN relaxations, from a learned potential's search, with the other methods as single points on those structures, scaled to their own lattices. They're at 0 K, with one guest in a small periodic cell. A guest is kept to its named sort of site, in the bulk too, though it may prefer another. In our tests on 6 cases at interfaces, twice the area moved the lowest segregation energy by 0.04 eV on average (8% of the mean size, and at most 0.11 eV), and the change in the work of separation by 0.07 eV on average (8% of the mean size, and at most 0.18 eV). Harder searches on other potentials found a form over 0.05 eV lower, in the bulk or at the interface, in none of 20 random cases, and on the faces in 4 of 20. None of those tests had a compound wire or SiO2. This sort missed its lab check, of the sign of a guest's effect on adhesion. With the guest in the lowest form that counted on either face, r²SCAN (in some cases r²SCAN+rVV10) had the right sign in 12 of 13 cases where it lowers a measured adhesion, and in 6 of 11 where it raises one (3 of 11 before we found values on oxides' faces unsound, and stopped counting them). With the guest kept on the wire's face those were 9 of 13 and 9 of 11. Most of the measurements are loose, and a bare face can be far more reactive than a real one."}], "members": [{"member": "coincidence interface of B20 CoSi(001) with two sheets of graphene", "note": "r²SCAN gives CoSi moments here that are probably that functional's error, and which have moved its values at such interfaces by up to about 30%. So the other methods are the better guide. In r²SCAN+rVV10, at the interface, the final single point has forces of up to 0.42 eV/Å, so the form may lie somewhat lower. In r²SCAN+rVV10, at the interface, the cell without the guest is magnetic, which may be an artefact. In r²SCAN+rVV10 and RPBE+D4, on the faces, the cell without the guest is magnetic, which may be an artefact.", "r²SCAN+rVV10": -0.06, "rev-vdW-DF2": -0.01, "RPBE+D4": -0.06}, {"member": "coincidence interface of B20 CoSi(001) with Ru(0001)", "note": "r²SCAN gives CoSi moments here that are probably that functional's error, and which have moved its values at such interfaces by up to about 30%. So the other methods are the better guide. In r²SCAN, at the interface, the cell without the guest is magnetic, which may be an artefact. In r²SCAN and RPBE, on the faces, the cell without the guest is magnetic, which may be an artefact. The clean CoSi parts more easily within itself, so this isn't where the joint would break, and its own atoms may also gain by staying on the other face.", "r²SCAN": -1.31, "PBEsol": -1.07, "RPBE": -1.27}, {"member": "coincidence interface of B20 CoSi(001) with bcc Ta(110)", "note": "r²SCAN gives CoSi moments here that are probably that functional's error, and which have moved its values at such interfaces by up to about 30%. So the other methods are the better guide. In r²SCAN, at the interface, the cell without the guest is magnetic, which may be an artefact. In r²SCAN and RPBE, on the faces, the cell without the guest is magnetic, which may be an artefact. The clean CoSi parts more easily within itself, so this isn't where the joint would break, and its own atoms may also gain by staying on the other face.", "r²SCAN": -0.73, "PBEsol": -0.69, "RPBE": -0.69}, {"member": "coincidence interface of B20 CoSi(001) with Ta-terminated WC-type TaN(0001)", "note": "r²SCAN gives CoSi moments here that are probably that functional's error, and which have moved its values at such interfaces by up to about 30%. So the other methods are the better guide. In r²SCAN, at the interface, the cell without the guest is magnetic, which may be an artefact. In r²SCAN and RPBE, on the faces, the cell without the guest is magnetic, which may be an artefact. The clean CoSi parts more easily within itself, so this isn't where the joint would break, and its own atoms may also gain by staying on the other face.", "r²SCAN": -0.61, "PBEsol": -0.39, "RPBE": -0.63}, {"member": "coincidence interface of B20 CoSi(001) with O-terminated α-quartz SiO2(0001)", "note": "r²SCAN gives CoSi moments here that are probably that functional's error, and which have moved its values at such interfaces by up to about 30%. So the other methods are the better guide. In r²SCAN, PBEsol and RPBE, at the interface, the cell without the guest is magnetic, which may be an artefact. In r²SCAN, PBEsol and RPBE, on the faces, the cell without the guest is magnetic, and the guest can change its moments. The clean CoSi parts more easily within itself, so this isn't where the joint would break, and its own atoms may also gain by staying on the other face. So its faces are metastable, and the value of a guest that disturbs them is unsure by up to about 1.7 eV. The bare oxygen-rich face is far more reactive than a real one, and the lowest way of pairing its oxygens wasn't searched for. The clean interface already has Si on a site of the crystal's Co (0.2 Å from the plane) and Co on a site of the crystal's Si (1.7 Å from the plane). Sites here are named by their atoms in the clean cell. So a guest or vacancy in such an atom's place is really on the other sublattice, and its binding includes that antisite's removal, while the other element in its place restores the crystal's order.", "r²SCAN": -1.55, "PBEsol": -1.61, "RPBE": -1.6}], "agreement": {"margin": 0.05, "all methods": {"on_each_member's_sign": {"agree": 4, "disagree": 0, "too_close_to_tell": 1}, "on_each_pair's_order": {"agree": 6, "disagree": 0}}, "PBEsol against r²SCAN": {"on_each_member's_sign": {"agree": 4, "disagree": 0}, "on_each_pair's_order": {"agree": 6, "disagree": 0}, "mean_difference": 0.11, "mean_absolute_difference_as_percent_of_the_mean_size": 13.3, "mean_absolute_difference_in_changes_between_members_as_percent_of_their_mean_size": 31.8}, "RPBE against r²SCAN": {"on_each_member's_sign": {"agree": 4, "disagree": 0}, "on_each_pair's_order": {"agree": 6, "disagree": 0}, "mean_difference": 0.0025, "mean_absolute_difference_as_percent_of_the_mean_size": 3.6, "mean_absolute_difference_in_changes_between_members_as_percent_of_their_mean_size": 9.7}}}, {"quantity": "change in the ideal work of separation, in eV for each guest, when the interface is parted into two free faces, with the guest on the face of the other material", "methods_and_checks": ["r²SCAN relaxations, from a learned potential's search, with the other methods as single points on those structures, scaled to their own lattices. They're at 0 K, with one guest in a small periodic cell. A guest is kept to its named sort of site, in the bulk too, though it may prefer another. In our tests on 6 cases at interfaces, twice the area moved the lowest segregation energy by 0.04 eV on average (8% of the mean size, and at most 0.11 eV), and the change in the work of separation by 0.07 eV on average (8% of the mean size, and at most 0.18 eV). Harder searches on other potentials found a form over 0.05 eV lower, in the bulk or at the interface, in none of 20 random cases, and on the faces in 4 of 20. None of those tests had a compound wire or SiO2. This sort missed its lab check, of the sign of a guest's effect on adhesion. With the guest in the lowest form that counted on either face, r²SCAN (in some cases r²SCAN+rVV10) had the right sign in 12 of 13 cases where it lowers a measured adhesion, and in 6 of 11 where it raises one (3 of 11 before we found values on oxides' faces unsound, and stopped counting them). With the guest kept on the wire's face those were 9 of 13 and 9 of 11. Most of the measurements are loose, and a bare face can be far more reactive than a real one."], "members": [{"member": "coincidence interface of B20 CoSi(001) with Ru(0001)", "note": "r²SCAN gives CoSi moments here that are probably that functional's error, and which have moved its values at such interfaces by up to about 30%. So the other methods are the better guide. In r²SCAN, at the interface, the cell without the guest is magnetic, which may be an artefact. In r²SCAN and RPBE, on the faces, the cell without the guest is magnetic, which may be an artefact. The clean CoSi parts more easily within itself, so this isn't where the joint would break, and its own atoms may also gain by staying on the other face.", "r²SCAN": -1.88, "PBEsol": -0.98, "RPBE": -1.62}, {"member": "coincidence interface of B20 CoSi(001) with bcc Ta(110)", "note": "r²SCAN gives CoSi moments here that are probably that functional's error, and which have moved its values at such interfaces by up to about 30%. So the other methods are the better guide. In r²SCAN, at the interface, the cell without the guest is magnetic, which may be an artefact. In r²SCAN and RPBE, on the faces, the cell without the guest is magnetic, which may be an artefact. The clean CoSi parts more easily within itself, so this isn't where the joint would break, and its own atoms may also gain by staying on the other face.", "r²SCAN": -2.03, "PBEsol": -1.29, "RPBE": -1.85}, {"member": "coincidence interface of B20 CoSi(001) with Ta-terminated WC-type TaN(0001)", "note": "r²SCAN gives CoSi moments here that are probably that functional's error, and which have moved its values at such interfaces by up to about 30%. So the other methods are the better guide. In r²SCAN, at the interface, the cell without the guest is magnetic, which may be an artefact. In r²SCAN and RPBE, on the faces, the cell without the guest is magnetic, which may be an artefact. The clean CoSi parts more easily within itself, so this isn't where the joint would break, and its own atoms may also gain by staying on the other face.", "r²SCAN": -2.31, "PBEsol": -1.39, "RPBE": -2.18}], "agreement": {"margin": 0.05, "all methods": {"on_each_member's_sign": {"agree": 3, "disagree": 0}, "on_each_pair's_order": {"agree": 3, "disagree": 0}}, "PBEsol against r²SCAN": {"on_each_member's_sign": {"agree": 3, "disagree": 0}, "on_each_pair's_order": {"agree": 3, "disagree": 0}, "mean_difference": 0.853, "mean_absolute_difference_as_percent_of_the_mean_size": 41.2, "mean_absolute_difference_in_changes_between_members_as_percent_of_their_mean_size": 41.9}, "RPBE against r²SCAN": {"on_each_member's_sign": {"agree": 3, "disagree": 0}, "on_each_pair's_order": {"agree": 3, "disagree": 0}, "mean_difference": 0.19, "mean_absolute_difference_as_percent_of_the_mean_size": 9.2, "mean_absolute_difference_in_changes_between_members_as_percent_of_their_mean_size": 30.2}}}]}